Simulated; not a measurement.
{"formula": "Mg3MnPt4", "space_group": "Pmma", "property": "relaxed structure and formation energy", "method": {"name": "r²SCAN", "program": "our DFT code", "known_error": "On magnetic metals in our tests, it missed measured formation enthalpies by 0.08 eV per atom and volumes by 2% on average. Its competing phases and elements may have used any of our builds. Put on one zero, their energies agreed within 0.13 meV per atom in nine of ten, but about one magnetic run in fifty ended in another state."}, "notes": ["A learned potential took the relaxation's first steps, and DFT finished it. No distortion of lower symmetry was looked for, except any that an order of spins or orbitals brings, so the crystal may be unstable against one.", "The values with spin–orbit coupling rest on a further run, with no atom moved and the spins started along c. All the others leave it out. In our tests on six compounds, our DFT code and VASP differed by 0.01 eV per atom on average in the coupling's effect on the formation energy.", "The hull is built from a list of measured and predicted phases of these elements, in the same method. Most of those were relaxed by a learned potential and then loosely by DFT, which in a few left the potential's cell as it was.", "In our tests the cohesive energies of 22 transition metals missed by 0.4 eV per atom on average, and a compound carries its elements' errors in proportion.", "The states at the Fermi level are averaged over about 0.1 eV.", "A label such as Mg1 counts that element's sites, in the structure's order.", "The formation energy is relative to hcp Mg, antiferromagnetic δ-Mn (lower in r²SCAN than its usual form) and fcc Pt.", "Our list of phases has no other structure of this formula, so none was compared.", "r²SCAN can give a metal moments that are too large, or that the real one lacks, and can choose the wrong order."], "structure": {"cell": {"a": 9.084, "b": 5.93, "c": 4.556}, "sites": [["Mg", "2a", 0, 0, 0], ["Mg", "2e", 0.25, 0, 0.4658], ["Mg", "2f", 0.25, 0.5, 0.463], ["Mn", "2b", 0, 0.5, 0], ["Pt", "4h", 0, 0.2535, 0.5], ["Pt", "4k", 0.25, 0.2536, 0.9615]], "relaxed_in": "r²SCAN", "before_relaxation": {"source": "a calculated one from the Alexandria database", "space_group": "Pmma", "cell": {"a": 9.164, "b": 5.894, "c": 4.649}, "sites": [["Mg", "2a", 0, 0, 0], ["Mg", "2e", 0.25, 0, 0.4309], ["Mg", "2f", 0.25, 0.5, 0.4252], ["Mn", "2b", 0, 0.5, 0], ["Pt", "4h", 0, 0.2525, 0.5], ["Pt", "4k", 0.25, 0.2533, 0.9233]]}}, "values": {"formation_energy_eV_per_atom": -0.834, "energy_above_hull_meV_per_atom": 40, "cohesive_energy_eV_per_atom": 4.72, "band_gap_eV": 0.0, "states_at_fermi_level_per_eV_per_atom": 0.21, "unenhanced_sommerfeld_coefficient_mJ_per_K2_per_mol_of_atoms": 0.49, "density_g_per_cm3": 12.29, "volume_Å3_per_atom": 15.34, "magnetic_order": "antiferromagnetic", "kind_of_order_is_decided_in_this_method": true, "net_moment_μB_per_formula_unit": 0.0, "formation_energy_with_spin_orbit_eV_per_atom": -0.796, "band_gap_with_spin_orbit_eV": 0.0, "states_at_fermi_level_with_spin_orbit_per_eV_per_atom": 0.21, "dimensions_of_bonding": 3, "is_polar": false, "nearest_neighbours_Å": {"Mg–Pt": 2.7, "Mn–Pt": 2.71}, "neighbours": {"Mg1": "8 Pt at 2.73 Å, 2 Mn at 2.96 Å and 2 Mg at 3.11 Å", "Mg2": "8 Pt (2 at 2.71, 4 at 2.73 and 2 at 2.75 Å) and 4 Mg (2 at 2.96 and 2 at 3.11 Å)", "Mg3": "8 Pt (2 at 2.70 and 6 at 2.71 Å), 2 Mg at 2.96 Å and 2 Mn at 3.10 Å", "Mn": "8 Pt at 2.71 Å and 4 Mg (2 at 2.96 and 2 at 3.10 Å)", "Pt1": "6 Mg (2 at 2.71 and 4 at 2.73 Å), 2 Mn at 2.71 Å and 4 Pt (1 at 2.92, 1 at 3.01 and 2 at 3.09 Å)", "Pt2": "6 Mg at 2.70 to 2.75 Å, 2 Mn at 2.71 Å and 4 Pt (1 at 2.92, 1 at 3.01 and 2 at 3.09 Å)"}, "lowest_mixture_of_other_formulas": [{"formula": "MgPt", "space_group": "P4/mmm", "share_of_atoms": 0.75, "formation_energy_eV_per_atom": -0.912, "structure_is_by_analogy": true}, {"formula": "MnPt", "space_group": "P4/mmm", "share_of_atoms": 0.25, "formation_energy_eV_per_atom": -0.76, "structure_is_from": "the Materials Project"}], "energy_above_that_mixture_meV_per_atom": 40}, "notes_on_the_results": {"notes": ["Its electrons could fill whole bands, but these overlap the next by at least 0.84 eV."]}, "run_times": {"relaxation_and_ground_state": ["The learned potential PET-OMat, first guess at the structure, which DFT may not use (16 atoms): 12 s on 4 vCPUs (AMD EPYC).", "Our DFT code, r²SCAN single point (16 atoms, 36 k-points, spin-polarised): 34 s on 4 vCPUs (Intel Xeon).", "Our DFT code, r²SCAN single point, 25 runs (spin-polarised, light settings): from 8 s (16 atoms, 240 k-points) to 59 s (32 atoms, 108 k-points) on 16 vCPUs, summing to 11 min.", "Our DFT code, r²SCAN relaxation, 5 runs (spin-polarised): from 15 s (16 atoms, 144 k-points, 3 steps) to 96 s (32 atoms, 180 k-points, 6 steps) on 16 vCPUs, summing to 3.9 min.", "Our DFT code, r²SCAN single point with band energies (32 atoms, 180 k-points, bands at 111 k-points, spin-polarised): 86 s on 16 vCPUs (AMD EPYC).", "Our DFT code, r²SCAN single point with density of states (32 atoms, 54 k-points, 432-point k-mesh for the density of states, spin-polarised): 46 s on 16 vCPUs (AMD EPYC).", "Our DFT code, r²SCAN+SOC single point with density of states (32 atoms, 54 k-points, 432-point k-mesh for the density of states): 2.6 min on 16 vCPUs (AMD EPYC).", "Together these used 5.3 vCPU-hours."]}}